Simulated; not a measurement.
{"formula": "CaYGa2", "space_group": "Amm2", "property": "relaxed structure and formation energy", "method": {"name": "r²SCAN", "program": "dft", "known_error": "On alloys and other crystals with few anions or none in our tests, it missed measured formation enthalpies by 0.05 eV per atom and volumes by 1.5% on average. Its competing phases and elements may have used any of our builds. Put on one zero, their energies agreed within 0.13 meV per atom in nine of ten, but about one magnetic run in fifty ended in another state."}, "notes": ["A learned potential took the relaxation's first steps, and DFT finished it. No distortion of lower symmetry was looked for, except any that an order of spins or orbitals brings, so the crystal may be unstable against one.", "The hull is built from a list of measured and predicted phases of these elements, in the same method. Most of those were relaxed by a learned potential and then loosely by DFT, which in a few left the potential's cell as it was.", "In our tests the cohesive energies of 22 transition metals missed by 0.4 eV per atom on average, and a compound carries its elements' errors in proportion.", "The states at the Fermi level are averaged over about 0.1 eV.", "A label such as Ga1 counts that element's sites, in the structure's order.", "The formation energy is relative to fcc Ca, hcp Y (ferromagnetic in r²SCAN, unlike the real metal; the moments lower that metal by about 40 meV per Y atom) and α-Ga.", "Our list of phases has no other structure of this formula, so none was compared."], "values": {"formation_energy_eV_per_atom": -0.627, "energy_above_hull_meV_per_atom": 23, "cohesive_energy_eV_per_atom": 3.6, "band_gap_eV": 0.0, "states_at_fermi_level_per_eV_per_atom": 0.42, "unenhanced_sommerfeld_coefficient_mJ_per_K2_per_mol_of_atoms": 0.99, "density_g_per_cm3": 4.48, "volume_Å3_per_atom": 24.88, "magnetic_order": "none", "dimensions_of_bonding": 3, "is_polar": true, "nearest_neighbours_Å": {"Ga–Ga": 2.6, "Y–Ga": 3.09, "Ca–Ga": 3.11}, "neighbours": {"Ca": "7 Ga (4 at 3.11, 1 at 3.14 and 2 at 3.22 Å) and 6 Y (2 at 3.71 and 4 at 3.87 Å)", "Y": "7 Ga (4 at 3.09, 2 at 3.14 and 1 at 3.25 Å) and 6 Ca (2 at 3.71 and 4 at 3.87 Å)", "Ga1": "2 Ga at 2.60 Å (106° apart), 4 Y at 3.09 Å and 3 Ca (1 at 3.14 and 2 at 3.22 Å)", "Ga2": "2 Ga at 2.60 Å (106° apart), 4 Ca at 3.11 Å and 3 Y (2 at 3.14 and 1 at 3.25 Å)"}, "lowest_mixture_of_other_formulas": [{"formula": "YGa", "space_group": "Cmcm", "share_of_atoms": 0.444, "formation_energy_eV_per_atom": -0.764, "structure_is_from": "the Materials Project"}, {"formula": "Ca8Ga7", "space_group": "P2_13", "share_of_atoms": 0.417, "formation_energy_eV_per_atom": -0.519, "structure_is_by_analogy": true}, {"formula": "CaYGa3", "space_group": "Cmcm", "share_of_atoms": 0.139, "formation_energy_eV_per_atom": -0.676, "structure_is_from": "Alexandria"}], "energy_above_that_mixture_meV_per_atom": 23}, "structure": {"cell": {"a": 4.156, "b": 4.341, "c": 11.03}, "sites": [["Ca", "2a", 0, 0, 0], ["Y", "2b", 0.5, 0, 0.2785], ["Ga", "2a", 0, 0, 0.7152], ["Ga", "2b", 0.5, 0, 0.5728]], "relaxed_in": "r²SCAN", "before_relaxation": {"source": "a calculated one from the Open Quantum Materials Database", "space_group": "Amm2", "cell": {"a": 4.145, "b": 4.345, "c": 11.063}, "sites": [["Ca", "2a", 0, 0, 0], ["Y", "2b", 0.5, 0, 0.2803], ["Ga", "2a", 0, 0, 0.7178], ["Ga", "2b", 0.5, 0, 0.5708]]}}, "notes_on_the_results": {"notes": ["No lower state came from starting with parallel or opposed spins."]}, "run_times": {"relaxation_and_ground_state": ["The learned potential PET-MAD, first guess at the structure, which DFT may not use (4 atoms): 11 s on 4 vCPUs (AMD EPYC).", "r²SCAN single point, 8 runs: from 7 s (4 atoms, 384 k-points, light settings) to 21 s (8 atoms, 168 k-points, spin-polarised, light settings) on 4 vCPUs (AMD EPYC), summing to 1.9 min.", "r²SCAN single point (8 atoms, 192 k-points, spin-polarised, light settings): 10 s on 16 vCPUs (AMD EPYC).", "r²SCAN relaxation (4 atoms, 420 k-points, 5 steps): 18 s on 4 vCPUs (AMD EPYC).", "r²SCAN relaxation (4 atoms, 2,048 k-points, 4 steps): 18 s on 16 vCPUs (AMD EPYC).", "r²SCAN single point with band energies (4 atoms, 480 k-points, bands at 347 k-points): 21 s on 4 vCPUs (AMD EPYC).", "Together these used 18 vCPU-minutes."]}}